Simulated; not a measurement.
{"material": "amorphous SiO₂/largely crystalline HfO₂ with an oxide layer of 75% Ba and 25% La", "family": "dipole layers between amorphous silica and largely crystalline hafnia", "design": {"dopant": "Ba", "codopant": "La", "share": 25}, "added_cations_1e14_per_cm2": {"Ba": 5.44, "La": 1.81}, "method": "Learned potentials made this structure. NEP89 quenched the two films, and PET-MAD relaxed them, and then, with every mass set to 25 u, melted the middle of the stack at 5000 K, held it at 3200 K for 4.5 ps, cooled it to 1400 K in 9 ps and then to 100 K, and relaxed it. r²SCAN at 500 eV (PAW, Γ point, dipole correction) then relaxed it for up to 12 steps, towards 0.12 eV/Å. Atoms tagged 0 stayed where the potentials put them, and those tagged 2 moved as one body. The undoped stacks' and crystalline oxides' values were calculated beforehand in the DFT code, with the same PAW files. A threshold shift is the vacuum step of a blank, which is the same stack with a layer of HfO₂, less this stack's.", "check_against_measurements": "This method missed its check: for six elements, differences between mean shifts were 0.32 V off, where 0.25 was allowed and predicting no change gives 0.44. That supports a large change's direction, and not its size. The other quantities are unchecked. No measured shift was compared for Ba.", "limits": "There is no silicon channel, gate metal or fixed charge, and the layer was put at the interface by hand. The potentials have no explicit long-range electrostatics. PET-MAD's energies favour large dipoles more than r²SCAN's do, so it probably exaggerates differences between layers. The slab's free faces can set its gap. The melt's height is fixed by an assumed volume for each oxide, which the added thickness mostly repeats.", "note": "This is one small glass. Its step scatters from glass to glass by 0.6 to 1.2 V, depending on the layer, so only the mean of many is a prediction. A state's shares are as the DFT code divides it among the atoms, and another division would give other shares.", "zero_of_the_shifts": "The blank only adds HfO₂ to HfO₂, which should shift nothing, yet its vacuum step lies 0.26 ± 0.05 V from that of the stack with no layer, for an unknown cause. So the zero of these shifts is unsure by about that much, and those from the blank were mostly more negative than the measured ones.", "threshold_shift_of_all_cells_V": {"mean": -1.266, "standard_error": 0.076, "cells": 128, "mean_from_the_stack_with_no_layer": -1.001}, "r2SCAN": {"vacuum_step_hafnia_less_silica_eV": 0.208, "slab_gap_eV": 3.72, "highest_filled_state_shares": {"Si": 0.0, "O": 0.86, "Hf": 0.01, "Ba": 0.05, "La": 0.07}, "lowest_empty_state_shares": {"Si": 0.2, "O": 0.7, "Hf": 0.05, "Ba": 0.04, "La": 0.01}, "threshold_shift_V": -2.3, "largest_force_left_eV_per_angstrom": 0.092, "dopants": {"Ba": {"effective_coordination_number": 5.26, "oxygen_bond_angstrom": 2.688, "share_of_its_oxygens_on_Si": 0.56, "share_of_its_oxygens_on_Hf": 0.48}, "La": {"effective_coordination_number": 5.81, "oxygen_bond_angstrom": 2.415, "share_of_its_oxygens_on_Si": 0.21, "share_of_its_oxygens_on_Hf": 0.71}}, "Si_O_Si_bridges": 44, "oxygens_on_one_Si": 8, "O_O_bonds": 0}, "structure_from_the_learned_potentials": {"cell_angstrom": [10.5, 10.5, 30.0], "elements": "Si O Si Si Si O O O O Si O O Si O O O O O Si O O Si O O Si Si O Si O Si O O O O Si O O Si O Si O O O Si Si O Si Si Si O Si O O O Si O O O O O O O O Si O O O O O Si O O O Hf Hf Hf Hf Hf Hf O Hf O Hf O O O O O Hf Hf O O O O Hf O O O Hf O O O O O Hf O O O O Hf Hf Hf Hf O O O O O O O O Hf O Hf O O O Hf O O O O Hf O O O O Hf O Hf O O Hf O O Ba Ba O Ba O O Ba La Ba O O Ba La O O O", "tags": "11110110001110111110001100100110001001000111100100111100011001000011011112122121111121212221122221111212121121221211221111211221112211222222122211111111111111111", "positions_angstrom": [[10.472, 0.948, 15.893], [9.398, 10.083, 12.683], [6.048, 7.782, 11.821], [2.329, 7.343, 9.717], [8.864, 7.868, 6.54], [10.16, 2.072, 12.243], [1.842, 6.179, 10.76], [5.533, 2.681, 6.878], [7.373, 4.471, 6.238], [2.384, 2.802, 9.093], [2.726, 10.108, 12.793], [9.251, 3.876, 10.504], [5.252, 4.93, 11.871], [10.433, 10.126, 8.769], [4.498, 10.156, 10.632], [9.098, 1.368, 10.0], [8.886, 8.402, 10.564], [3.425, 1.888, 9.946], [7.887, 7.539, 9.606], [9.747, 3.645, 5.589], [7.304, 3.575, 8.682], [9.928, 2.061, 5.969], [6.093, 6.231, 12.387], [10.02, 9.975, 16.454], [4.35, 5.27, 8.998], [6.373, 3.944, 7.388], [2.477, 8.65, 10.627], [0.784, 9.171, 7.756], [3.167, 4.187, 8.878], [2.161, 5.702, 12.335], [1.118, 4.559, 12.739], [6.188, 0.344, 5.859], [8.029, 0.079, 7.704], [1.421, 7.861, 8.442], [10.066, 2.492, 10.663], [2.064, 2.247, 7.63], [4.922, 0.519, 8.212], [6.163, 2.032, 12.08], [10.311, 8.581, 6.619], [8.949, 4.845, 6.37], [3.718, 6.763, 9.077], [9.61, 7.51, 13.003], [9.348, 1.393, 14.686], [8.507, 4.547, 9.224], [4.766, 0.958, 9.776], [1.906, 10.106, 7.073], [2.13, 1.106, 6.497], [9.094, 1.114, 13.106], [5.07, 1.144, 6.711], [5.334, 5.141, 7.729], [3.516, 9.357, 11.642], [4.593, 8.282, 12.265], [6.029, 1.736, 10.459], [8.069, 5.948, 9.874], [7.746, 10.481, 6.098], [3.649, 1.097, 5.913], [9.071, 6.394, 5.865], [5.258, 4.939, 10.27], [6.154, 3.671, 12.339], [9.815, 1.931, 7.598], [0.899, 1.515, 5.498], [4.983, 1.361, 12.859], [9.45, 4.824, 7.927], [9.256, 0.728, 8.537], [8.181, 7.773, 8.025], [7.981, 8.925, 5.659], [3.702, 4.883, 12.361], [7.63, 1.624, 12.69], [8.751, 1.072, 5.381], [8.81, 8.616, 12.207], [6.39, 7.826, 10.21], [1.05, 2.722, 10.048], [1.797, 1.611, 21.005], [7.05, 9.144, 24.189], [5.315, 9.04, 17.314], [8.8, 6.56, 23.09], [5.298, 1.308, 23.088], [3.726, 7.778, 20.426], [5.298, 6.557, 23.092], [8.606, 6.321, 20.991], [8.013, 4.442, 20.293], [6.251, 3.774, 19.82], [5.114, 5.278, 19.135], [4.382, 7.385, 18.599], [1.797, 10.438, 24.559], [10.498, 2.048, 17.097], [0.053, 5.151, 22.611], [1.775, 7.136, 21.041], [0.049, 9.146, 24.19], [1.798, 6.558, 23.095], [0.046, 10.4, 22.606], [6.19, 7.471, 16.246], [3.194, 5.158, 19.633], [3.547, 10.395, 22.604], [0.049, 3.894, 24.192], [7.05, 2.421, 22.8], [1.796, 2.744, 24.616], [5.313, 6.452, 20.987], [9.212, 9.254, 18.228], [7.171, 8.896, 18.566], [8.891, 4.625, 18.486], [8.8, 7.995, 24.617], [5.495, 4.906, 17.224], [5.298, 10.436, 24.561], [7.09, 7.743, 20.4], [0.05, 7.676, 22.8], [0.146, 10.453, 19.402], [9.084, 7.186, 17.242], [8.797, 10.437, 24.565], [3.53, 0.669, 20.169], [8.8, 1.308, 23.09], [3.549, 9.144, 24.188], [0.513, 8.8, 20.742], [1.799, 7.998, 24.619], [8.764, 2.486, 20.552], [4.092, 2.502, 15.382], [7.051, 10.394, 22.604], [3.548, 7.67, 22.803], [5.438, 8.944, 20.759], [2.463, 9.415, 20.289], [3.685, 8.853, 16.121], [2.316, 3.604, 20.491], [0.048, 2.428, 22.797], [7.351, 6.071, 16.929], [5.951, 0.02, 16.177], [7.05, 7.671, 22.801], [8.796, 5.186, 24.562], [10.431, 5.982, 18.214], [8.794, 8.996, 20.478], [0.721, 3.725, 19.388], [5.299, 2.744, 24.614], [3.545, 5.143, 22.608], [10.067, 1.842, 19.127], [5.128, 1.382, 21.052], [7.046, 5.145, 22.606], [3.548, 2.421, 22.801], [5.297, 5.186, 24.564], [3.548, 3.893, 24.192], [8.8, 2.745, 24.618], [1.796, 1.31, 23.086], [4.7, 0.018, 18.684], [5.299, 7.995, 24.615], [7.049, 3.892, 24.19], [1.799, 5.187, 24.571], [1.195, 5.66, 16.857], [9.031, 5.05, 13.304], [2.444, 2.368, 12.911], [1.403, 0.909, 15.146], [0.988, 8.661, 14.486], [8.474, 0.805, 18.366], [7.845, 4.848, 15.505], [3.891, 6.404, 15.555], [4.106, 0.31, 14.851], [2.349, 3.297, 16.944], [2.34, 6.857, 13.408], [0.196, 7.87, 19.005], [6.597, 2.586, 16.301], [6.868, 0.484, 20.024], [7.209, 8.621, 12.567], [3.313, 2.494, 19.214], [6.974, 6.235, 19.045]]}, "structure_after_r2SCAN": {"cell_angstrom": [10.5, 10.5, 30.0], "elements": "Si O Si Si Si O O O O Si O O Si O O O O O Si O O Si O O Si Si O Si O Si O O O O Si O O Si O Si O O O Si Si O Si Si Si O Si O O O Si O O O O O O O O Si O O O O O Si O O O Hf Hf Hf Hf Hf Hf O Hf O Hf O O O O O Hf Hf O O O O Hf O O O Hf O O O O O Hf O O O O Hf Hf Hf Hf O O O O O O O O Hf O Hf O O O Hf O O O O Hf O O O O Hf O Hf O O Hf O O Ba Ba O Ba O O Ba La Ba O O Ba La O O O", "tags": "11110110001110111110001100100110001001000111100100111100011001000011011112122121111121212221122221111212121121221211221111211221112211222222122211111111111111111", "positions_angstrom": [[10.492, 1.023, 15.758], [9.381, 10.095, 12.664], [6.049, 7.776, 11.805], [2.321, 7.333, 9.705], [8.864, 7.868, 6.54], [10.176, 2.062, 12.203], [1.803, 6.154, 10.701], [5.533, 2.681, 6.878], [7.373, 4.471, 6.238], [2.384, 2.802, 9.093], [2.717, 10.102, 12.75], [9.258, 3.876, 10.483], [5.246, 4.928, 11.848], [10.433, 10.126, 8.769], [4.494, 10.119, 10.594], [9.083, 1.374, 9.988], [8.884, 8.417, 10.554], [3.414, 1.873, 9.937], [7.889, 7.546, 9.607], [9.747, 3.645, 5.589], [7.304, 3.575, 8.682], [9.928, 2.061, 5.969], [6.097, 6.222, 12.359], [10.053, 10.047, 16.289], [4.35, 5.27, 8.998], [6.373, 3.944, 7.388], [2.463, 8.639, 10.61], [0.784, 9.171, 7.756], [3.167, 4.187, 8.878], [2.14, 5.699, 12.276], [1.109, 4.548, 12.676], [6.188, 0.344, 5.859], [8.029, 0.079, 7.704], [1.421, 7.861, 8.442], [10.066, 2.49, 10.642], [2.064, 2.247, 7.63], [4.922, 0.519, 8.212], [6.162, 2.028, 12.033], [10.311, 8.581, 6.619], [8.949, 4.845, 6.37], [3.718, 6.763, 9.077], [9.614, 7.511, 12.978], [9.316, 1.475, 14.621], [8.502, 4.554, 9.222], [4.757, 0.942, 9.775], [1.906, 10.106, 7.073], [2.13, 1.106, 6.497], [9.088, 1.131, 13.059], [5.07, 1.144, 6.711], [5.334, 5.141, 7.729], [3.51, 9.336, 11.62], [4.583, 8.253, 12.225], [6.029, 1.735, 10.41], [8.076, 5.954, 9.874], [7.746, 10.481, 6.098], [3.649, 1.097, 5.913], [9.071, 6.394, 5.865], [5.279, 4.93, 10.247], [6.127, 3.659, 12.314], [9.815, 1.931, 7.598], [0.899, 1.515, 5.498], [4.98, 1.32, 12.766], [9.45, 4.824, 7.927], [9.256, 0.728, 8.537], [8.181, 7.773, 8.025], [7.981, 8.925, 5.659], [3.686, 4.896, 12.293], [7.641, 1.646, 12.6], [8.751, 1.072, 5.381], [8.809, 8.621, 12.203], [6.388, 7.823, 10.191], [1.041, 2.728, 10.019], [1.774, 1.716, 20.703], [7.051, 9.234, 23.915], [5.361, 9.096, 17.108], [8.801, 6.65, 22.816], [5.298, 1.398, 22.813], [3.711, 7.83, 20.148], [5.298, 6.647, 22.817], [8.63, 6.417, 20.72], [8.032, 4.512, 20.085], [6.289, 3.821, 19.572], [5.134, 5.326, 18.914], [4.393, 7.438, 18.328], [1.797, 10.528, 24.284], [10.572, 2.121, 16.951], [0.054, 5.241, 22.337], [1.771, 7.209, 20.768], [0.05, 9.236, 23.916], [1.798, 6.648, 22.82], [0.046, 10.49, 22.332], [6.218, 7.529, 16.005], [3.206, 5.261, 19.396], [3.547, 10.485, 22.329], [0.05, 3.984, 23.918], [7.05, 2.511, 22.526], [1.797, 2.834, 24.341], [5.317, 6.524, 20.725], [9.206, 9.334, 18.035], [7.17, 8.986, 18.328], [8.904, 4.703, 18.296], [8.801, 8.085, 24.343], [5.509, 4.967, 17.0], [5.298, 10.526, 24.286], [7.086, 7.83, 20.151], [0.05, 7.766, 22.525], [0.181, 10.528, 19.189], [9.078, 7.257, 17.054], [8.797, 10.527, 24.29], [3.535, 0.759, 19.88], [8.8, 1.398, 22.815], [3.55, 9.234, 23.914], [0.535, 8.896, 20.501], [1.799, 8.088, 24.344], [8.79, 2.551, 20.374], [4.056, 2.604, 15.227], [7.051, 10.484, 22.33], [3.548, 7.76, 22.528], [5.428, 9.012, 20.473], [2.488, 9.489, 20.013], [3.681, 8.91, 15.966], [2.346, 3.713, 20.288], [0.049, 2.518, 22.523], [7.357, 6.131, 16.722], [5.968, 0.054, 15.926], [7.05, 7.761, 22.526], [8.796, 5.276, 24.287], [10.442, 6.079, 18.045], [8.786, 9.096, 20.221], [0.749, 3.851, 19.179], [5.299, 2.834, 24.34], [3.546, 5.233, 22.334], [10.131, 1.922, 18.977], [5.107, 1.472, 20.786], [7.047, 5.235, 22.332], [3.548, 2.511, 22.526], [5.297, 5.276, 24.29], [3.548, 3.983, 23.917], [8.801, 2.835, 24.343], [1.796, 1.4, 22.812], [4.721, 0.14, 18.402], [5.3, 8.085, 24.34], [7.05, 3.982, 23.915], [1.799, 5.277, 24.296], [1.183, 5.823, 16.649], [9.028, 5.04, 13.215], [2.444, 2.378, 12.844], [1.393, 0.971, 14.968], [0.976, 8.603, 14.528], [8.524, 0.909, 18.166], [7.853, 4.847, 15.352], [3.906, 6.464, 15.44], [4.036, 0.389, 14.783], [2.332, 3.447, 16.756], [2.319, 6.873, 13.314], [0.207, 7.977, 18.767], [6.592, 2.624, 16.214], [6.884, 0.586, 19.8], [7.206, 8.615, 12.548], [3.343, 2.624, 18.979], [6.96, 6.312, 18.806]]}, "run_times": ["melt and quench of 2 cells with the learned potential PET-MAD, 64 runs (161 atoms): 2,527 to 5,559 s each on 4 vCPUs (AMD EPYC, Intel Xeon).", "r²SCAN relaxation, 128 runs (161 atoms): 138 to 1,475 s each on 16 vCPUs (AMD EPYC, Intel Xeon).", "HSE06 single point, 4 runs (161 atoms): 414 to 770 s each on 16 vCPUs (AMD EPYC, Intel Xeon)."]}